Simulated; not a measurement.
{"material": "amorphous Fe₈₀B₁₃Si₇", "nominal_atomic_percent": {"B": 13.0, "Fe": 80.0, "Si": 7.0}, "how_its_cells_were_made": "The learned potential PET-OMat-S 1.0 cooled 4 melts of about 100 atoms (starting temperature 2500 to 2700 K) at 69 to 74 K/ps, with its pressure corrected to DFT's, to 45% of their starting temperature, and then to 300 K in a few ps. VASP, in r²SCAN at one k-point, with collinear spin from a ferromagnetic start, then relaxed each glass's atoms and volume at 0 K. So fast a quench leaves more disorder than a real glass has, and the composition may really crystallise or unmix.", "cell": "Number 1 of 4. One cell's values scatter about the glass's.", "atoms_in_the_cell": {"B": 14, "Fe": 83, "Si": 7}, "structure": {"method": "A learned potential's quench, relaxed in r²SCAN by VASP.", "cubic_cell_side_angstrom": 10.461, "positions_angstrom": {"B": [[2.71, 1.47, 4.8], [9.07, 5.63, 10.34], [9.41, 6.44, 3.88], [9.03, 10.05, 0.0], [3.88, 9.45, 6.88], [4.06, 5.22, 6.26], [1.47, 7.17, 1.25], [9.26, 0.06, 5.34], [9.5, 3.12, 8.24], [4.5, 4.01, 1.83], [4.67, 5.87, 9.1], [0.43, 10.3, 2.71], [6.46, 3.59, 9.3], [9.48, 1.75, 4.46]], "Fe": [[7.33, 2.08, 7.95], [1.81, 4.92, 5.78], [9.99, 4.48, 6.64], [10.02, 8.53, 3.96], [10.0, 9.1, 8.89], [4.33, 9.95, 2.64], [1.88, 8.86, 2.57], [9.68, 6.44, 1.86], [3.63, 8.23, 0.83], [2.76, 0.88, 6.78], [5.22, 0.83, 7.19], [1.13, 6.54, 3.3], [6.53, 1.1, 2.17], [0.87, 4.95, 0.98], [7.76, 8.92, 5.36], [0.39, 0.44, 0.74], [7.2, 10.13, 9.31], [8.09, 6.27, 5.65], [9.88, 4.37, 4.14], [8.36, 3.7, 9.82], [1.16, 2.77, 7.69], [9.16, 4.06, 1.49], [3.57, 5.43, 4.29], [0.19, 6.97, 10.08], [7.62, 4.38, 7.33], [0.21, 4.76, 9.0], [1.18, 6.84, 7.78], [4.96, 6.0, 0.66], [6.55, 3.64, 1.13], [6.85, 5.65, 9.34], [4.47, 3.94, 10.15], [0.14, 2.11, 2.63], [7.36, 6.01, 1.15], [5.79, 1.71, 9.82], [3.03, 5.58, 1.97], [1.74, 8.78, 9.99], [4.72, 1.17, 4.37], [4.49, 1.91, 1.53], [7.33, 1.0, 4.94], [1.05, 2.6, 5.15], [2.34, 0.91, 2.86], [5.88, 3.17, 3.52], [0.23, 2.66, 10.31], [5.64, 6.43, 7.31], [1.56, 0.68, 9.07], [6.01, 7.29, 4.6], [3.55, 2.21, 8.64], [5.47, 5.59, 2.89], [5.86, 4.93, 5.33], [1.89, 9.13, 7.37], [7.97, 3.51, 5.18], [7.82, 8.06, 7.72], [7.71, 5.14, 3.38], [10.15, 8.73, 1.37], [5.88, 7.93, 9.71], [8.9, 0.09, 3.16], [9.41, 1.12, 8.96], [3.8, 7.74, 3.59], [5.74, 8.86, 7.44], [7.95, 7.69, 2.96], [3.06, 9.82, 4.9], [2.55, 6.22, 10.07], [3.42, 3.12, 3.57], [8.18, 2.58, 3.02], [9.32, 2.07, 6.46], [7.49, 9.54, 1.21], [2.95, 0.28, 0.58], [3.74, 7.37, 6.1], [9.14, 6.31, 8.2], [5.78, 7.94, 1.87], [5.31, 9.48, 5.29], [0.31, 0.42, 7.06], [3.57, 3.1, 6.07], [10.0, 8.67, 6.44], [8.5, 1.6, 0.77], [3.93, 10.09, 8.92], [8.34, 7.78, 10.25], [10.44, 6.51, 5.63], [3.66, 7.7, 8.49], [5.17, 4.0, 7.78], [2.38, 2.92, 1.34], [0.76, 0.19, 4.69], [3.02, 5.15, 7.95]], "Si": [[5.96, 2.66, 5.94], [6.63, 9.61, 3.44], [5.3, 10.06, 0.45], [8.18, 10.39, 7.18], [2.18, 3.83, 9.69], [1.67, 8.01, 5.11], [1.49, 4.22, 3.25]]}}, "density": {"method": "The volume that VASP's r²SCAN gave after the learned potential's quench.", "known_error": "Against 31 measured amorphous metals it was 3% high on average, and its root-mean-square error in a change was 9%.", "g_per_cm3": 7.23}}